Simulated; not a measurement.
{"formula": "ZnBe3Te4", "space_group": "P-43m", "property": "band gap under pressure", "method": {"name": "r²SCAN, from cells of slightly less and more volume with the shape and atoms relaxed, at 0 K", "program": "dft", "known_error": "In our tests of r²SCAN on nine mostly stiff crystals without moments, the gap's dE/d ln V was on average 1.0 eV from the measured one and its dE/dP 7 meV per GPa, though a soft crystal's error per GPa can be many times that."}, "notes": ["The slopes leave out spin–orbit coupling, which can change them.", "The remaining notes are on the crystal's structure and ground state.", "The gap in r²SCAN is typically 20 to 30% too narrow, by our tests.", "With spin–orbit coupling a gap in r²SCAN is usually too narrow, so it needn't be nearer the real one than the gap without."], "values": {"gap_slope_with_pressure_meV_per_GPa": -23.4, "gap_slope_with_log_volume_eV": 1.32, "least_direct_gap_slope_with_log_volume_eV": 1.32, "hydrostatic_bulk_modulus_GPa": 56.7}, "structure": {"cell": {"a": 5.777}, "sites": [["Zn", "1a", 0, 0, 0], ["Be", "3c", 0, 0.5, 0.5], ["Te", "4e", 0.2595, 0.2595, 0.2595]], "relaxed_in": "r²SCAN", "starting_structure": "a calculated one, made by putting other elements into a structure from the Materials Project or the Crystallography Open Database and relaxing it with the learned potential PET-OMat"}, "ground_state": {"method": "r²SCAN", "program": "dft", "energy_above_hull_meV_per_atom": 17, "band_gap_eV": 2.26, "band_gap_with_spin_orbit_eV": 1.98, "magnetic_order": "none"}, "notes_on_the_results": {"notes": ["With 2% less and more volume (steps of 0.02 in ln V), and the shape and atoms relaxed, the pressure changes by +1.18 and −1.09 GPa, which is a bulk modulus of 56.7 GPa.", "The r²SCAN gap changes by −28 meV when squeezed and by +25 meV when stretched, so dE/d ln V is 1.32 eV and dE/dP is −23.4 meV per GPa.", "The gap stays direct, so the least direct gap has nearly the same slope."]}, "run_times": {"this_property": ["r²SCAN relaxation in a fixed cell, 3 runs (8 atoms, 256 k-points): from 8 s (1 step) to 12 s (3 steps) on 4 vCPUs (AMD EPYC), summing to 32 s.", "r²SCAN single point with band energies, 3 runs (8 atoms, 54 k-points, bands at 26 k-points): 7 s each on 4 vCPUs (AMD EPYC), summing to 21 s.", "Together these used 3.5 vCPU-minutes."]}}